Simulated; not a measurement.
{"formula": "La6AuZn5", "space_group": "Immm", "property": "electric field gradients and quadrupole couplings", "method": {"name": "r²SCAN", "program": "dft", "known_error": "These runs use's own PAW data, which differ from the ground state's."}, "notes": ["The gradients are for atoms at rest. Vzz is the tensor's principal value of largest size. A coupling is the size of eQVzz/h, for the isotope's tabulated quadrupole moment Q (Stone, IAEA, INDC(NDS)-0833, 2021). A site's number counts its element's sites in the structure's order.", "Spin–orbit coupling is left out, which can move the gradients at and beside Au. In our tests it moved some heavy elements' by next to nothing, and Bi's in Bi₂Se₃ by over half."], "caution": "Some of these results are doubtful; see the notes after them.", "structure": {"cell": {"a": 5.312, "b": 7.518, "c": 15.964}, "sites": [["La", "4g", 0, 0.2492, 0], ["La", "8l", 0, 0.2516, 0.3344], ["Au", "2b", 0, 0.5, 0.5], ["Zn", "2c", 0.5, 0.5, 0], ["Zn", "4i", 0, 0, 0.1759], ["Zn", "4j", 0.5, 0, 0.3312]], "relaxed_in": "r²SCAN", "starting_structure": "a calculated one from the Alexandria database"}, "values": {"sites": {"La1": {"Vzz_1e21_V_per_m2": -1.7, "asymmetry": 0.62, "isotope": "139La", "quadrupole_coupling_size_MHz": 8.46, "highest_NQR_line_MHz": 1.74}, "La2": {"Vzz_1e21_V_per_m2": -0.83, "asymmetry": 0.4, "isotope": "139La", "quadrupole_coupling_size_MHz": 4.15, "highest_NQR_line_MHz": 0.875}, "Au": {"Vzz_1e21_V_per_m2": 4.46, "asymmetry": 0.7, "Vzz_axis": "along c", "isotope": "197Au", "quadrupole_coupling_size_MHz": 59.0, "highest_NQR_line_MHz": 31.8}, "Zn1": {"Vzz_1e21_V_per_m2": 2.31, "asymmetry": 0.35, "isotope": "67Zn", "quadrupole_coupling_size_MHz": 6.82, "highest_NQR_line_MHz": 2.0}, "Zn2": {"Vzz_1e21_V_per_m2": -0.54, "asymmetry": 0.24, "isotope": "67Zn", "quadrupole_coupling_size_MHz": 1.59, "highest_NQR_line_MHz": 0.471}, "Zn3": {"Vzz_1e21_V_per_m2": -0.29, "asymmetry": 0.51, "isotope": "67Zn", "quadrupole_coupling_size_MHz": 0.867, "highest_NQR_line_MHz": 0.248}}}, "ground_state": {"method": "r²SCAN", "program": "dft", "energy_above_hull_meV_per_atom": 12, "magnetic_order": "none"}, "notes_on_the_results": {"notes": ["At Au, a coarser mesh of k-points changes the gradient by 5%.", "By Löwdin's projections in the DFT code, Au's d orbitals hold 9.58 electrons, and dxy + dx²−y² − (dxz + dyz)/2 − dz² is 0.00, with z along the axis of Vzz. These counts move charge from anions to cations, so they compare only between sites with like neighbours, and to about 0.03 electron. A positive imbalance makes Vzz more positive, but uneven p orbitals, which aren't counted, often outweigh it.", "The gradient at Au is less sure than the known error says. Those of linear gold(I) were 11 to 38% too small, and those of square-planar gold(III) up to 1.9 mm/s off, most of all where the measured one is near zero.", "At La1, La2, Zn1, Zn2 and Zn3, a coarser mesh of k-points may change the gradient by up to a quarter, or by 0.04 × 10²¹ V/m² where it is small."]}, "run_times": {"this_property": ["r²SCAN single point with electric field gradients (12 atoms, 576 k-points): 2.9 min on 4 vCPUs (Intel Xeon).", "r²SCAN single point with electric field gradients on a coarser k-mesh as a check (12 atoms, 320 k-points): 96 s on 4 vCPUs (Intel Xeon).", "r²SCAN single point (12 atoms, 320 k-points): 28 s on 16 vCPUs (AMD EPYC).", "Together these used 25 vCPU-minutes."]}}